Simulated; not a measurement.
{"material": "amorphous HfSiO₄ on Si₃Ge", "family": "amorphous insulators on silicon, germanium and other cubic channels", "design": {"channel": "Si3Ge", "host": "Si", "guest": "Hf", "share": 0.5, "nitrogen": 0}, "what": "one cell of amorphous HfSiO₄", "formula": "Hf18O72Si18", "method": "Quenched from the melt with the learned potential PET-MAD, which also gave the vibrations, and relaxed with its cell in r²SCAN (our DFT code). The gap with vibrations is from one snapshot, so its difference from the gap at rest is noisy. A gap is at Γ. It passes over one filled level for every 20 anions, and up to as many empty ones that are spread over fewer than ten atoms. The optical permittivity is from r²SCAN in VASP.", "check_against_measurements": {"summary": "This method failed its check, against internal photoemission from one group on 12 channels and photoemission from seven groups on silicon. Between channels, a change in the insulator's conduction edge over the channel's valence edge was 0.68 eV off (root mean square), where 0.5 was allowed and predicting no change gives 0.70. A change of insulator was 0.69 eV off for electrons, against 0.64, and 0.87 for holes, against 0.92. Without silica, both were about twice as far off as predicting no change. Against internal photoemission, the conduction edges of insulators other than silica lay 0.5 eV too low on silicon, on average, and 0.5 eV too high on germanium. Barriers for holes were 0.7 eV too high on average, and Al₂O₃'s and HfO₂'s on silicon 0.9 to 2.3 eV too high. Nine of the alloy channels weren't compared, SiGe among them. The channel's gap, which the barrier for electrons subtracts, is unchecked, as are the density, the permittivity and the bonds.", "properties": {}}, "caveats": ["By our own rule, a cell is partly crystallised if its cations' strongest Bragg peak is over half a perfect crystal's. Glassy ones have 0.15 to 0.4 of it, and some lie between.", "The hybrid's gaps of these glasses can miss those of real films by about 2 eV either way. Silica's is 9.9 eV against a measured 8.9 (Afanas'ev and Stesmans, 2000)."], "quench_ps": 13.8, "partly_crystallised": false, "density_g_cm3": 5.013, "optical_permittivity_zz": 2.86, "gap_ev": {"r2scan": 5.239, "hse06": 6.382, "dielectric_dependent_pbe0": 8.149, "dielectric_dependent_pbe0_with_vibrations": 8.159}, "cations": {"Hf": {"anions_around": 5.833, "median_bond_angstrom": 2.083}, "Si": {"anions_around": 4.0, "median_bond_angstrom": 1.623}}, "largest_force_left_ev_angstrom": 0.04, "structure_from_learned_potential": {"lattice_angstrom": [[11.715, 0.0, 0.0], [0.0, 11.715, 0.0], [0.0, 0.0, 11.715]], "sites_fractional": [["Si", 0.7747, 0.3859, 0.4431], ["O", 0.7746, 0.3145, 0.5586], ["O", 0.5317, 0.5741, 0.2897], ["Si", 0.1816, 0.4853, 0.1832], ["Hf", 0.7409, 0.853, 0.5303], ["Si", 0.9222, 0.7272, 0.9353], ["O", 0.8564, 0.1499, 0.1984], ["Si", 0.2938, 0.8432, 0.2239], ["Hf", 0.4791, 0.0251, 0.2433], ["O", 0.338, 0.1109, 0.2903], ["Hf", 0.0054, 0.3975, 0.9709], ["O", 0.1216, 0.7389, 0.4556], ["O", 0.5924, 0.8442, 0.6136], ["Hf", 0.2321, 0.2365, 0.2337], ["Hf", 0.7488, 0.1708, 0.638], ["Hf", 0.6015, 0.9195, 0.7609], ["Si", 0.7388, 0.5869, 0.5707], ["O", 0.6465, 0.3878, 0.3824], ["Hf", 0.7117, 0.5058, 0.0413], ["O", 0.3359, 0.2882, 0.108], ["O", 0.8063, 0.5167, 0.4698], ["O", 0.3003, 0.537, 0.1438], ["O", 0.6848, 0.0439, 0.5183], ["Si", 0.571, 0.1146, 0.4767], ["O", 0.8383, 0.3123, 0.3472], ["O", 0.7099, 0.8802, 0.0548], ["Hf", 0.3057, 0.7189, 0.8529], ["O", 0.7917, 0.6892, 0.9684], ["O", 0.3874, 0.7386, 0.25], ["O", 0.383, 0.6517, 0.7195], ["O", 0.1804, 0.6256, 0.9123], ["O", 0.0881, 0.181, 0.1796], ["O", 0.7134, 0.3729, 0.1437], ["O", 0.3997, 0.7131, 0.9885], ["Si", 0.6674, 0.0105, 0.0397], ["O", 0.609, 0.7917, 0.8749], ["O", 0.4367, 0.4359, 0.4438], ["O", 0.1467, 0.6582, 0.703], ["O", 0.8994, 0.0669, 0.8273], ["Hf", 0.4409, 0.6218, 0.1205], ["O", 0.5715, 0.2114, 0.5783], ["O", 0.3693, 0.9326, 0.1506], ["O", 0.2667, 0.8755, 0.7986], ["O", 0.268, 0.076, 0.6451], ["Si", 0.9012, 0.9362, 0.779], ["O", 0.3298, 0.3052, 0.6093], ["O", 0.2101, 0.4037, 0.2975], ["O", 0.4966, 0.906, 0.3518], ["O", 0.0917, 0.585, 0.2089], ["Hf", 0.5954, 0.1916, 0.8886], ["O", 0.4008, 0.6876, 0.4935], ["O", 0.2171, 0.2169, 0.4198], ["Hf", 0.266, 0.0473, 0.4524], ["O", 0.7573, 0.1086, 0.9881], ["O", 0.437, 0.0762, 0.4967], ["Si", 0.6603, 0.4297, 0.7588], ["O", 0.9702, 0.0472, 0.0445], ["O", 0.0675, 0.4566, 0.8245], ["O", 0.7816, 0.9105, 0.7145], ["O", 0.5473, 0.2499, 0.0435], ["O", 0.5026, 0.4674, 0.0625], ["O", 0.0033, 0.7177, 0.044], ["Hf", 0.5197, 0.7362, 0.384], ["O", 0.8788, 0.4874, 0.0208], ["O", 0.4871, 0.3493, 0.2461], ["O", 0.6022, 0.5992, 0.5318], ["O", 0.911, 0.9114, 0.4838], ["O", 0.6971, 0.2932, 0.7735], ["Si", 0.0904, 0.5928, 0.8109], ["Si", 0.6738, 0.7619, 0.9907], ["Si", 0.9805, 0.0025, 0.5682], ["Si", 0.8951, 0.1186, 0.9546], ["O", 0.0049, 0.9327, 0.6871], ["O", 0.0115, 0.9949, 0.2649], ["Hf", 0.2758, 0.3786, 0.4723], ["Si", 0.3125, 0.9488, 0.6914], ["O", 0.9653, 0.6481, 0.8333], ["Hf", 0.7249, 0.24, 0.2437], ["O", 0.5898, 0.1525, 0.3457], ["Hf", 0.046, 0.8691, 0.3725], ["O", 0.9332, 0.2494, 0.9478], ["O", 0.1228, 0.3992, 0.0926], ["O", 0.6811, 0.7818, 0.3933], ["Hf", 0.4494, 0.5484, 0.6006], ["O", 0.7454, 0.5114, 0.6877], ["O", 0.5346, 0.4439, 0.7034], ["Hf", 0.236, 0.7049, 0.5642], ["O", 0.6527, 0.0861, 0.7566], ["O", 0.6289, 0.0598, 0.1612], ["O", 0.0974, 0.0115, 0.4933], ["O", 0.9798, 0.7657, 0.2599], ["O", 0.4426, 0.9898, 0.7247], ["O", 0.6622, 0.4678, 0.8914], ["O", 0.9181, 0.8567, 0.8892], ["Si", 0.5286, 0.4433, 0.3385], ["O", 0.4513, 0.2208, 0.8194], ["O", 0.5692, 0.0212, 0.9434], ["O", 0.2632, 0.5261, 0.5508], ["Si", 0.4643, 0.3403, 0.1065], ["Si", 0.9809, 0.0925, 0.1776], ["Hf", 0.4175, 0.1755, 0.664], ["O", 0.9043, 0.1122, 0.5948], ["O", 0.2345, 0.9085, 0.3368], ["O", 0.1842, 0.7863, 0.1592], ["O", 0.6179, 0.6649, 0.0756], ["O", 0.2899, 0.8774, 0.5744], ["O", 0.7995, 0.7064, 0.5887], ["Si", 0.064, 0.7136, 0.1669]]}, "structure_after_r2scan": {"lattice_angstrom": [[11.453, -0.034, 0.007], [-0.034, 11.771, 0.268], [0.007, 0.268, 11.971]], "sites_fractional": [["Si", 0.7845, 0.3942, 0.4454], ["O", 0.7853, 0.317, 0.5576], ["O", 0.5334, 0.5738, 0.288], ["Si", 0.1749, 0.4856, 0.1876], ["Hf", 0.7355, 0.8553, 0.5351], ["Si", 0.9264, 0.7263, 0.9352], ["O", 0.8521, 0.166, 0.196], ["Si", 0.2907, 0.8444, 0.223], ["Hf", 0.4778, 0.0234, 0.247], ["O", 0.3344, 0.1082, 0.2916], ["Hf", 0.0071, 0.3928, 0.9736], ["O", 0.1113, 0.738, 0.4643], ["O", 0.5904, 0.8457, 0.6241], ["Hf", 0.2291, 0.2383, 0.2401], ["Hf", 0.7517, 0.1733, 0.6389], ["Hf", 0.6025, 0.9224, 0.7625], ["Si", 0.7412, 0.5876, 0.5703], ["O", 0.6527, 0.391, 0.3859], ["Hf", 0.7101, 0.5104, 0.032], ["O", 0.3389, 0.2928, 0.119], ["O", 0.8126, 0.5241, 0.4717], ["O", 0.2968, 0.538, 0.1477], ["O", 0.6888, 0.046, 0.5225], ["Si", 0.5763, 0.1181, 0.4744], ["O", 0.8519, 0.3299, 0.3488], ["O", 0.7153, 0.8787, 0.0441], ["Hf", 0.3128, 0.7107, 0.8465], ["O", 0.7906, 0.6881, 0.9619], ["O", 0.3879, 0.7393, 0.2461], ["O", 0.3875, 0.6425, 0.7153], ["O", 0.1846, 0.6197, 0.9115], ["O", 0.088, 0.175, 0.1828], ["O", 0.7169, 0.3868, 0.1463], ["O", 0.3989, 0.7113, 0.9855], ["Si", 0.6629, 0.0061, 0.0366], ["O", 0.6036, 0.7921, 0.8752], ["O", 0.4331, 0.4318, 0.4363], ["O", 0.1496, 0.6527, 0.7048], ["O", 0.9066, 0.0672, 0.8324], ["Hf", 0.4388, 0.6241, 0.1209], ["O", 0.5759, 0.2152, 0.5697], ["O", 0.3673, 0.9384, 0.1527], ["O", 0.2649, 0.8648, 0.7889], ["O", 0.2666, 0.0725, 0.6371], ["Si", 0.9079, 0.9407, 0.7811], ["O", 0.333, 0.3044, 0.606], ["O", 0.2039, 0.403, 0.3011], ["O", 0.4811, 0.902, 0.3567], ["O", 0.0852, 0.5848, 0.213], ["Hf", 0.5901, 0.1915, 0.8875], ["O", 0.3988, 0.6849, 0.4912], ["O", 0.2217, 0.2151, 0.4203], ["Hf", 0.2694, 0.0405, 0.4497], ["O", 0.7538, 0.1066, 0.9847], ["O", 0.4415, 0.0761, 0.4959], ["Si", 0.6631, 0.4277, 0.7588], ["O", 0.9634, 0.046, 0.0539], ["O", 0.0683, 0.4536, 0.828], ["O", 0.7844, 0.917, 0.7198], ["O", 0.5489, 0.2559, 0.0383], ["O", 0.5041, 0.4725, 0.0638], ["O", 0.0004, 0.7157, 0.0476], ["Hf", 0.517, 0.7318, 0.3805], ["O", 0.8802, 0.4861, 0.011], ["O", 0.5039, 0.3478, 0.2445], ["O", 0.6022, 0.5957, 0.5299], ["O", 0.9086, 0.9115, 0.4923], ["O", 0.7009, 0.2923, 0.7738], ["Si", 0.0922, 0.5891, 0.8136], ["Si", 0.6736, 0.7628, 0.9874], ["Si", 0.9825, 0.0027, 0.5675], ["Si", 0.8952, 0.1163, 0.9561], ["O", 0.0116, 0.9381, 0.6885], ["O", 0.9873, 0.997, 0.2739], ["Hf", 0.2687, 0.3773, 0.4727], ["Si", 0.3105, 0.9449, 0.6849], ["O", 0.9686, 0.6493, 0.8373], ["Hf", 0.731, 0.261, 0.2541], ["O", 0.5985, 0.1516, 0.3433], ["Hf", 0.0381, 0.868, 0.3744], ["O", 0.9352, 0.2465, 0.9483], ["O", 0.118, 0.3997, 0.1008], ["O", 0.6762, 0.791, 0.4002], ["Hf", 0.4463, 0.5404, 0.5993], ["O", 0.7507, 0.5085, 0.6853], ["O", 0.535, 0.4384, 0.7026], ["Hf", 0.2338, 0.7017, 0.5641], ["O", 0.646, 0.0913, 0.7542], ["O", 0.6231, 0.0404, 0.1571], ["O", 0.0977, 0.0101, 0.4876], ["O", 0.9801, 0.7683, 0.2602], ["O", 0.4403, 0.9886, 0.7228], ["O", 0.6611, 0.4656, 0.887], ["O", 0.9273, 0.8565, 0.8885], ["Si", 0.5309, 0.4423, 0.3368], ["O", 0.4454, 0.2159, 0.8131], ["O", 0.5632, 0.0211, 0.9415], ["O", 0.2599, 0.5233, 0.5491], ["Si", 0.4708, 0.3427, 0.1083], ["Si", 0.9721, 0.0948, 0.1809], ["Hf", 0.4206, 0.1717, 0.6604], ["O", 0.9079, 0.1127, 0.5933], ["O", 0.2254, 0.9027, 0.3325], ["O", 0.1846, 0.7859, 0.1557], ["O", 0.6184, 0.6664, 0.0751], ["O", 0.2912, 0.8768, 0.5701], ["O", 0.7986, 0.708, 0.5903], ["Si", 0.0614, 0.7148, 0.1686]]}, "run_times": ["r²SCAN and HSE06 on the channel's crystal in our DFT code (8 atoms): 120 s on 16 vCPUs (Intel Xeon).", "melt, quench and vibrations of the glass with PET-MAD, 6 runs (108 atoms): 848 to 2,033 s each on 4 vCPUs (AMD EPYC, Intel Xeon).", "r²SCAN relaxation of the glass in our DFT code, 6 runs (108 atoms): 125 to 521 s each on 16 vCPUs (AMD EPYC, Intel Xeon).", "levels of the glass in our DFT code, once with HSE06 and twice with dielectric-dependent PBE0, 6 runs (108 atoms): 339 to 556 s each on 16 vCPUs (AMD EPYC).", "melt and quench of the insulator on the channel with PET-MAD, 10 runs (224 atoms): 1,033 to 1,814 s each on 16 vCPUs (AMD EPYC).", "r²SCAN relaxation of the stack in our DFT code, 10 runs (224 atoms): 149 to 433 s each on 16 vCPUs (AMD EPYC, Intel Xeon)."]}